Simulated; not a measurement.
{"formula": "Na2NiOsO6", "space_group": "P2_1/c", "property": "altermagnetism and spin splitting", "method": {"name": "r²SCAN+U (U = 2.4 eV on Ni)", "program": "dft", "known_error": "Its classing of a given order agreed with a second analysis for all 137 antiferromagnets in our tests, so it is as sure as the calculated order and structure."}, "notes": ["The values leave out spin–orbit coupling.", "The remaining notes are on the crystal's structure and ground state.", "In our tests on oxides of divalent Mn or Ni, the gap in r²SCAN with a U was mostly too narrow, by up to 1.8 eV.", "With spin–orbit coupling a gap in r²SCAN+U is usually too narrow, so it needn't be nearer the real one than the gap without.", "r²SCAN+U can choose the wrong magnetic order, or give one to a crystal that really has none."], "caution": "The crystal's structure or ground state is in some doubt; see the notes after the results.", "structure": {"cell": {"a": 5.304, "b": 5.389, "c": 9.231, "beta": 125.03}, "sites": [["Na", "4e", 0.2405, 0.0409, 0.7493], ["Ni", "2a", 0, 0, 0], ["Os", "2d", 0.5, 0, 0.5], ["O", "4e", 0.1817, 0.1962, 0.4621], ["O", "4e", 0.2671, 0.72, 0.46], ["O", "4e", 0.3385, 0.0163, 0.2621]], "relaxed_in": "r²SCAN+U (U = 2.4 eV on Ni)", "starting_structure": "a calculated one from the Open Quantum Materials Database"}, "values": {"is_altermagnet": false, "largest_spin_moment_within_a_sphere_μB": 1.68, "best_other_order_less_best_altermagnet_meV_per_magnetic_atom": -28}, "ground_state": {"method": "r²SCAN+U", "program": "dft", "energy_above_hull_meV_per_atom": 8, "magnetic_order": "antiferromagnetic"}, "notes_on_the_results": {"notes": ["In the calculated order, spins are opposed in all of the Ni–Ni pairs at 5.30 Å and in half at 5.35 Å. The real crystal's pattern can be another.", "It isn't an altermagnet, since a translation takes one spin's atoms to the other's, which makes the two spins' bands the same at every k-point. Of the orders that were searched, the best altermagnet lies 28 meV per Ni higher. That compares the best order of each sort on the structure and k-points of the search's rougher runs, and so leaves out what each gains by relaxing.", "The remaining notes are on the crystal's structure and ground state.", "The ground state's band edges weren't searched for again with spin–orbit coupling, so its gap with that may be too wide."]}}